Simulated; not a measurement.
{"formula": "CaYNi2P2", "space_group": "P-3m1", "property": "optical response and colour of a metal", "method": {"name": "r²SCAN", "program": "dft", "known_error": "In our tests on 21 metals, its reflectance near 633 nm missed the measured one by 4 percentage points in the median, but by 19 to 28 in copper, TiN and AuAl₂, and in an earlier test by 38 in VN."}, "notes": ["The spectrum is that of independent particles, without local fields or spin–orbit coupling. The free electrons' damping isn't calculated, but taken as 0.1 eV. The transitions between bands are smeared by 0.1 eV, and their lifetimes, which would smooth peaks and dips, are left out.", "A reflectance is a flat surface's at normal incidence, and the colour is that of its mirror reflection in daylight. They and ε are means over polarisations. The film is free-standing and has that mean ε, and the sunlight is AM1.5G. The sphere is far smaller than the wavelength, and a value for a range is a mean over photon energy. The dip is the lowest clear local minimum from 390 to 750 nm, and its place is only rough.", "The lowest plasmon is taken as the first energy at which ε₁ rises through zero with an ε₂ under 2, or under 5 if that zero is sharp. The strongest peak of energy loss can lie far higher. Over 8 eV ε₁ often grazes zero, so the plasmon can be many eV wide, and another zero could have counted. Its energy hasn't been tested against measurement."], "values": {"unscreened_plasma_energy_of_free_electrons_eV": 3.78, "least_unscreened_plasma_energy_over_polarisations_eV": 0.58, "polarisation_of_plasmon_and_onset": "across c", "lowest_plasmon_eV": 16.42, "interband_onset_eV": null, "reflectance_percent": {"450 nm": 33, "550 nm": 50, "633 nm": 40, "650 nm": 42}, "permittivity_at_633_nm": {"ε1": 3.3, "ε2": 9.5}, "dip_in_reflectance": {"wavelength_nm": 390, "reflectance_percent": 23}, "interband_ε2": {"0.5 eV": 25, "0.75 eV": 51, "1 eV": 20, "1.25 eV": 12, "1.5 eV": 8.5, "2 eV": 9.9, "3 eV": 5.0, "5 eV": 7.9}, "colour_CIELAB": {"L*": 74, "a*": -14, "b*": 14, "C*": 19}, "sunlight_absorbed_by_an_opaque_piece_percent": 49, "daylight_through_a_10_nm_film_percent": 38, "width_of_hyperbolic_range_eV": 0.16, "absorption_of_a_small_sphere_in_water_um2_per_um3": {"400 to 700 nm": 27, "700 to 1350 nm": 8.2}, "mean_interband_ε2_from_800_to_2500_nm": 25}, "structure": {"cell": {"a": 3.86, "c": 8.023}, "sites": [["Ca", "1a", 0, 0, 0], ["Y", "1b", 0, 0, 0.5], ["Ni", "2d", "1/3", "2/3", 0.2601], ["P", "2d", "1/3", "2/3", 0.743]], "relaxed_in": "r²SCAN", "starting_structure": "a calculated one from the Alexandria database"}, "ground_state": {"method": "r²SCAN", "program": "dft", "energy_above_hull_meV_per_atom": 0, "magnetic_order": "none"}, "notes_on_the_results": {"notes": ["The free electrons' plasma energy is 3.78 eV (4.6 across c and 0.6 along c). The plasmon is given for light polarised across c, where the crystal conducts best. That polarisation's ε₁ first rises through zero at 1.98 eV, but with an ε₂ of 8.9 that is too damped to count as a plasmon. The lowest zero that is sharp, or has little loss, is the plasmon at 16.42 eV.", "Up to 8 eV, the mean ε₂ of the transitions between bands has local peaks of 52 at 0.7 eV, 13 at 2.2 eV, 7.9 at 5.0 eV and 7.8 at 7.0 eV. For light polarised across c, the ε₂ of the transitions between bands is already over 1 at 0.3 eV, the lowest energy that is looked at, so no onset is given. A clear window, in which it stays under 1 just above the plasmon, is looked for only where the plasmon lies under 5 eV.", "At 633 nm, by axis, ε is −0.38 + 8.6i across c and 11 + 11i along c.", "Between 0.5 and 5 eV, a small sphere of it in water absorbs with its most prominent peak at 2.63 eV, where its cross-section for each volume is 45 μm² per μm³ and ε is −2.0 + 4.3i for the polarisation that absorbs most. The sphere's plasmon needs ε₁ near −3.5 and a small ε₂.", "From 0.3 eV, the lowest energy that is looked at, to 0.46 eV the crystal is hyperbolic: ε₁ is negative for one polarisation and positive for another, and in both larger in size than ε₂. The loss matters least at 0.32 eV, where ε is −150 + 82i across c and 25 + 9.6i along c. Its upper end is set by the negative ε₁, and just beyond it ε is −45 + 48i across c."]}, "run_times": {"this_property": ["r²SCAN single point with independent-particle optics (6 atoms, 726 k-points, 86 bands, k·p interpolation between the k-points): 39 s on 4 vCPUs (AMD EPYC)."]}}